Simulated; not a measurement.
{"formula": "ZnFe2(AsO4)2(OH)2", "space_group": "P2_1/c", "property": "surface energy and band edges", "of": {"face": "(0 0 1)", "termination": "O, with half a plane of Fe2O2 at 0.32 Å and AsO at 1.11 Å beneath it as cut"}, "method": {"name": "r²SCAN+U (U = 2.5 eV on Fe) on a slab, with HSE06 for the band edges that are marked so", "program": "dft", "known_error": "Magnets with a gap are untested, and on ten faces of other crystals ionisation energies were on average 0.8 eV too low in r²SCAN and 0.4 eV off in HSE06, and up to 1.7 and 1.1 too low. No slab in those tests had a U."}, "notes": ["The slab was started in the crystal's magnetic order, and no other was tried at the face.", "The band edges are the crystal's own, and leave out the face's states in the gap.", "The moments are sizes, for each element's outermost atoms, however deep those lie. Each is within a sphere whose radius is about 0.4 of its atom's shortest bond, so a change in that bond at the face changes the value by that alone.", "The cut isn't flat, but goes round some atoms.", "The cut breaks 7.8 Fe–O (2.06 to 2.13 Å) and 3.9 Zn–O (2.02 Å) bonds per nm², besides 3.9 H···O (1.96 Å) hydrogen bonds, for the two new faces together.", "With a U, the d or f electrons at a face may have several states, and no other was sought.", "The slab is bare and stoichiometric. A learned potential (PET-OMat) chose its cut and starting positions, from which r²SCAN+U relaxed it, with its middle held. A reconstruction may have been missed.", "The remaining notes are on the crystal's structure and ground state.", "In our tests on oxides, the gap in r²SCAN with a U missed measured ones by 0.5 eV on average, and was about as often too wide as too narrow.", "r²SCAN+U can choose the wrong magnetic order, or give one to a crystal that really has none."], "caution": "Some of these results are doubtful; see the notes after them.", "structure": {"cell": {"a": 6.67, "b": 7.648, "c": 9.798, "beta": 131.22}, "sites": [["Zn", "2a", 0, 0, 0], ["Fe", "4e", 0.4664, 0.1351, 0.738], ["H", "4e", 0.3834, 0.1227, 0.0417], ["As", "4e", 0.1064, 0.6244, 0.8652], ["O", "4e", 0.2062, 0.6158, 0.7453], ["O", "4e", 0.2123, 0.0561, 0.4925], ["O", "4e", 0.2293, 0.1346, 0.7893], ["O", "4e", 0.2236, 0.6911, 0.4917], ["O", "4e", 0.3868, 0.1167, 0.1431]], "relaxed_in": "r²SCAN+U (U = 2.5 eV on Fe)", "starting_structure": "a measured one from the Crystallography Open Database", "slab": {"atoms": 204, "thickness_A": 22.1, "surface_cell": {"a": 7.65, "b": 13.34, "gamma": 90.0}}}, "values": {"surface_energy_J_per_m2": 0.63, "ionisation_energy_eV": 7.31, "electron_affinity_eV": 4.35, "ionisation_energy_hse06_eV": 8.15, "electron_affinity_hse06_eV": 4.0, "gap_at_face_eV": 2.54, "empty_surface_states_below_conduction_bottom_eV": 0.42, "tensile_surface_stress_averaged_over_directions_N_per_m": 1.7, "outer_atoms_move_out_from_slab_middle_A": {"O": -0.1}, "moment_within_spheres_of_topmost_atoms_μB": {"Fe": 3.79}, "their_moment_within_spheres_in_the_crystal_μB": {"Fe": 3.96}}, "ground_state": {"method": "r²SCAN+U", "program": "dft", "energy_above_hull_meV_per_atom": 0, "magnetic_order": "antiferromagnetic"}, "notes_on_the_results": {"notes": ["Relaxing moves H atoms by up to 1.2 Å, so the values are of a face that has rearranged, and may no longer end as it was cut."]}, "run_times": {"this_property": ["The learned potential PET-OMat, first guess at the structure, which DFT may not use (68 atoms): 12 s on 4 vCPUs (Intel Xeon).", "The learned potential PET-OMat, screening and relaxations of candidate slabs, 6 runs: from 11 s (at most 96 atoms) to 17 min (at most 200 atoms, 6 faces) on 16 vCPUs, summing to 35 min.", "r²SCAN+U relaxation in a fixed cell, 10 runs (spin-polarised, cell with vacuum): from 3.5 min (136 atoms, 6 k-points, 6 steps) to 19 min (204 atoms, 4 k-points, 14 steps) on 16 vCPUs (Intel Xeon), summing to 1.7 h.", "r²SCAN+U single point, 18 runs (spin-polarised): from 34 s (136 atoms, 1 k-point, cell with vacuum) to 6.4 min (204 atoms, 4 k-points, cell with vacuum) on 16 vCPUs (Intel Xeon), summing to 54 min.", "r²SCAN+U single point with band energies, 6 runs (spin-polarised): from 18 s (68 atoms, 12 k-points, bands at 1 k-point) to 24 min (204 atoms, 6 k-points, bands at 14 k-points, cell with vacuum) on 16 vCPUs (Intel Xeon), summing to 1.8 h.", "HSE06 single point with band energies (68 atoms, 8 k-points, bands at 1 k-point, spin-polarised): 77 s on 32 vCPUs (Intel Xeon).", "HSE06 single point, 5 runs (136 atoms, spin-polarised, cell with vacuum): from 3.9 min (1 k-point) to 31 min (4 k-points) on 16 vCPUs (Intel Xeon), summing to 61 min.", "Together these used 98 vCPU-hours.", "These runs were for 5 cuts of its faces together."]}}